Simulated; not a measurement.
{"formula": "Zr2AuGa2", "space_group": "C2/m", "property": "optical response and colour of a metal", "method": {"name": "r²SCAN", "program": "dft", "known_error": "In our tests on 21 metals, its reflectance near 633 nm missed the measured one by 4 percentage points in the median, but by 19 to 28 in copper, TiN and AuAl₂, and in an earlier test by 38 in VN."}, "notes": ["The spectrum is that of independent particles, without local fields or spin–orbit coupling. The free electrons' damping isn't calculated, but taken as 0.1 eV. The transitions between bands are smeared by 0.1 eV, and their lifetimes, which would smooth peaks and dips, are left out.", "A reflectance is a flat surface's at normal incidence, and the colour is that of its mirror reflection in daylight. They and ε are means over polarisations. The film is free-standing and has that mean ε, and the sunlight is AM1.5G. The sphere is far smaller than the wavelength, and a value for a range is a mean over photon energy.", "r²SCAN puts the filled d bands of Au too high, so any transitions from them begin too low, in a true metal by some tenths of an eV.", "The lowest plasmon is taken as the first energy at which ε₁ rises through zero with an ε₂ under 2, or under 5 if that zero is sharp. The strongest peak of energy loss can lie far higher. Over 8 eV ε₁ often grazes zero, so the plasmon can be many eV wide, and another zero could have counted. Its energy hasn't been tested against measurement."], "values": {"unscreened_plasma_energy_of_free_electrons_eV": 3.2, "least_unscreened_plasma_energy_over_polarisations_eV": 2.86, "polarisation_of_plasmon_and_onset": "in the direction in which the crystal conducts best", "lowest_plasmon_eV": 14.88, "interband_onset_eV": null, "reflectance_percent": {"450 nm": 44, "550 nm": 47, "633 nm": 50, "650 nm": 50}, "permittivity_at_633_nm": {"ε1": 1.4, "ε2": 17}, "interband_ε2": {"0.5 eV": 51, "0.75 eV": 43, "1 eV": 35, "1.25 eV": 28, "1.5 eV": 23, "2 eV": 17, "3 eV": 13, "5 eV": 11}, "colour_CIELAB": {"L*": 74, "a*": 2, "b*": 3, "C*": 4}, "sunlight_absorbed_by_an_opaque_piece_percent": 46, "daylight_through_a_10_nm_film_percent": 29, "width_of_hyperbolic_range_eV": 0.0, "absorption_of_a_small_sphere_in_water_um2_per_um3": {"400 to 700 nm": 15, "700 to 1350 nm": 5.7}, "mean_interband_ε2_from_800_to_2500_nm": 36}, "structure": {"cell": {"a": 10.309, "b": 4.139, "c": 9.805, "beta": 116.57}, "sites": [["Zr", "4i", 0.0059, 0, 0.1846], ["Zr", "4i", 0.1819, 0, 0.5977], ["Au", "4i", 0.2843, 0, 0.16], ["Ga", "4i", 0.3664, 0, 0.9377], ["Ga", "4i", 0.4634, 0, 0.6093]], "relaxed_in": "r²SCAN", "starting_structure": "a calculated one from the Alexandria database"}, "ground_state": {"method": "r²SCAN", "program": "dft", "energy_above_hull_meV_per_atom": 24, "magnetic_order": "none"}, "notes_on_the_results": {"notes": ["The free electrons' plasma energy is 3.20 eV (3.8 at 16° from c, 2.9 at 43° from a and 2.9 along b). The plasmon is given for light polarised in the direction in which the crystal conducts best. That polarisation's ε₁ first rises through zero at 1.71 eV, but with an ε₂ of 14 that is too damped to count as a plasmon. The lowest zero that is sharp, or has little loss, is the plasmon at 14.88 eV.", "For light polarised in the direction in which the crystal conducts best, the ε₂ of the transitions between bands is already over 1 at 0.3 eV, the lowest energy that is looked at, so no onset is given. A clear window, in which it stays under 1 just above the plasmon, is looked for only where the plasmon lies under 5 eV.", "At 633 nm, by axis, ε is −0.71 + 15i nearly perpendicular to the ab plane, 1.6 + 19i along b and 3.3 + 17i at 5° from a. Depending on the polarisation, the reflectance runs from 49 to 52%, a contrast of 3 points.", "The absorption of a small sphere of it in water has no strong, clear peak between 0.5 and 5 eV, but rises to 40 μm² per μm³ by 5 eV. The sphere's plasmon needs ε₁ near −3.5 and a small ε₂.", "From 0.38 eV to 2.06 eV, ε₁ is negative for one polarisation and positive for another, and that is the widest of several such stretches. But to count as hyperbolic it has to be larger in size than ε₂ in both, and no such range is 0.05 eV wide. Within that stretch it comes nearest at 0.92 eV, where ε is −16 + 47i at 7° from c and 13 + 39i nearly perpendicular to the bc plane.", "The remaining notes are on the crystal's structure and ground state.", "Another structure of this formula, one from Alexandria in space group P4/mbm, lies 19 meV per atom below the crystal."]}, "run_times": {"this_property": ["r²SCAN single point with independent-particle optics (10 atoms, 384 k-points, 192-point k-mesh for the optics, 145 bands, k·p interpolation between the k-points): 49 s on 16 vCPUs (AMD EPYC)."]}}